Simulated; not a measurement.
{"formula": "Co3CuGa4", "space_group": "P4/mmm", "property": "electric field gradients and quadrupole couplings", "method": {"name": "r²SCAN", "program": "dft", "known_error": "In our tests on 74 crystals, none a known magnet or with a U, 83 quadrupole couplings lay typically 10% from the measured ones, but small ones can be far off, and in four salts with nearly degenerate d orbitals Fe's Mössbauer splittings were mostly 1.6 to 3 times too large."}, "notes": ["The gradients are for atoms at rest. Vzz is the tensor's principal value of largest size. A coupling is the size of eQVzz/h, for the isotope's tabulated quadrupole moment Q (Stone, IAEA, INDC(NDS)-0833, 2021). A site's number counts its element's sites in the structure's order.", "The gradients are those of the magnetic state, whose order, uneven filling of the orbitals or slight distortion can give a site a gradient or an asymmetry that the structure's symmetry forbids. Where it makes a site's atoms differ, the largest is given. An NQR line leaves out the hyperfine field of that order, which would split it.", "The remaining notes are on the crystal's structure and ground state.", "r²SCAN puts the magnetic metals Cr, Fe and Co too low in energy beside many of their compounds, so one that has been made can seem unstable, most of all where that element is among its competing phases.", "r²SCAN can give a metal moments that are too large, or that the real one lacks, and can choose the wrong order."], "values": {"sites": {"Co1": {"Vzz_1e21_V_per_m2": -2.23, "asymmetry": 0.0, "isotope": "59Co", "quadrupole_coupling_size_MHz": 22.7, "highest_NQR_line_MHz": 4.86}, "Co2": {"Vzz_1e21_V_per_m2": -0.61, "asymmetry": 0.0, "isotope": "59Co", "quadrupole_coupling_size_MHz": 6.15, "highest_NQR_line_MHz": 1.32}, "Cu": {"Vzz_1e21_V_per_m2": -1.24, "asymmetry": 0.0, "Vzz_axis": "along c", "isotope": "63Cu", "quadrupole_coupling_size_MHz": 6.59, "highest_NQR_line_MHz": 3.29}, "Ga1": {"Vzz_1e21_V_per_m2": 0.83, "asymmetry": 0.0, "isotope": "69Ga", "quadrupole_coupling_size_MHz": 3.45, "highest_NQR_line_MHz": 1.72}, "Ga2": {"Vzz_1e21_V_per_m2": 0.49, "asymmetry": 0.0, "isotope": "69Ga", "quadrupole_coupling_size_MHz": 2.04, "highest_NQR_line_MHz": 1.02}}}, "structure": {"cell": {"a": 2.874, "c": 11.645}, "sites": [["Co", "1a", 0, 0, 0], ["Co", "2g", 0, 0, 0.2437], ["Cu", "1b", 0, 0, 0.5], ["Ga", "2h", 0.5, 0.5, 0.1217], ["Ga", "2h", 0.5, 0.5, 0.3632]], "relaxed_in": "r²SCAN", "starting_structure": "a calculated one from the Alexandria database"}, "ground_state": {"method": "r²SCAN", "program": "dft", "energy_above_hull_meV_per_atom": 43, "magnetic_order": "antiferromagnetic"}, "notes_on_the_results": {"notes": ["By Löwdin's projections, Cu's d orbitals hold 9.71 electrons, and dxy + dx²−y² − (dxz + dyz)/2 − dz² is 0.00, with z along the axis of Vzz. These counts move charge from anions to cations, so they compare only between sites with like neighbours, and to about 0.03 electron. A positive imbalance makes Vzz more positive, but uneven p orbitals, which aren't counted, often outweigh it.", "At Co1, Co2, Ga1 and Ga2, a coarser mesh of k-points may change the gradient by up to a quarter, or by 0.04 × 10²¹ V/m² where it is small."]}, "run_times": {"this_property": ["r²SCAN single point with electric field gradients, 2 runs (16 atoms, spin-polarised): 63 s (576 k-points) and 1.8 min (968 k-points) on 16 vCPUs (AMD EPYC).", "r²SCAN single point (16 atoms, 576 k-points, spin-polarised): 85 s on 16 vCPUs (AMD EPYC).", "Together these used 68 vCPU-minutes."]}}